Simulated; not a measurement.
{"formula": "NaLiTcF6", "space_group": "P-31c", "property": "effective masses", "method": {"name": "r²SCAN without spin–orbit coupling or phonons, as the bare bands' conductivity masses, averaged over each edge's carriers at 300 K", "program": "The DFT code and BoltzTraP2 26.3.1"}, "notes": ["A carrier's mass is the harmonic mean over directions.", "The distance to the next band is the least at one k-point, among the states within 0.1 eV of the edge.", "A density-of-states mass is that of one band with both spins which would hold as many carriers.", "The moments are held in their order, which a real crystal may have lost at 300 K. Another order, even of nearly the same energy, can halve or double a heavy mass.", "Values are capped at 50 mₑ. A heavier mass is only rough, and the interpolation's noise can make it far too light.", "Coordinates of k are in the reciprocal axes of the conventional cell.", "The remaining notes are on the crystal's structure and ground state.", "r²SCAN can choose the wrong magnetic order, or give one to a crystal that really has none."], "caution": "Some of these results are doubtful; see the notes after them.", "structure": {"cell": {"a": 5.189, "c": 9.749}, "sites": [["Na", "2b", 0, 0, 0], ["Li", "2c", "1/3", "2/3", 0.25], ["Tc", "2d", "2/3", "1/3", 0.25], ["F", "12i", 0.0121, 0.362, 0.6407]], "relaxed_in": "r²SCAN", "starting_structure": "a calculated one from the Alexandria database"}, "values": {"electron_mass_mₑ": "over 50", "electron_masses_by_direction_mₑ": {"in the ab plane": "over 50", "along c": "over 50"}, "electron_density_of_states_mass_mₑ": 37, "effective_density_of_conduction_states_at_300_K_per_cm3": 5.6e+21, "conduction_bottom_at": "Γ", "distance_to_the_next_conduction_band_of_its_spin_eV": 0.0, "distance_to_the_conduction_bottom_of_the_other_spin_eV": 1.39, "hole_mass_mₑ": 35, "hole_masses_by_direction_mₑ": {"in the ab plane": 32, "along c": 43}, "hole_density_of_states_mass_mₑ": 23, "effective_density_of_valence_states_at_300_K_per_cm3": 2.7e+21, "valence_top_at": "near k = (0.5, 0, 0.3)", "distance_to_the_next_valence_band_of_its_spin_eV": 0.0, "distance_to_the_valence_top_of_the_other_spin_eV": 2.76}, "ground_state": {"method": "r²SCAN", "program": "dft", "energy_above_hull_meV_per_atom": 8, "magnetic_order": "ferromagnetic", "kind_of_order_is_decided_in_this_method": false}, "notes_on_the_results": {"notes": ["Electrons, whose edge lies at Γ: 64 mₑ in the ab plane and 480 along c, with a harmonic mean of 90. Their density-of-states mass, that of one band with both spins which would hold as many carriers as all their valleys do, is 36.9 mₑ. At the edge's own wavevector, the next band of its spin lies 0.01 eV higher. Among the states within 0.1 eV of the edge, that vertical distance falls to zero. The other spin's edge lies about 1.39 eV higher.", "HSE06 puts the conduction bottom at L, so the electrons' masses may differ from these.", "A check of the slopes at some points suggests that the interpolation makes the holes about 13% too heavy.", "The remaining notes are on the crystal's structure and ground state.", "The magnetic order is undecided, since the lowest states are too close to rank with confidence.", "Without a U, the gap in r²SCAN of a compound with moments on an open d shell can be several times too narrow."], "on_the_method": {"known_error": "We have no test on magnets or on bands as narrow as its electrons' and holes', whose masses depend strongly on the functional, and whose real carriers often hop as small polarons."}}, "run_times": {"this_property": ["r²SCAN single point with band energies, 5 runs (18 atoms, 196 k-points, spin-polarised): from 10 s (bands at 1 k-point) to 44 s (bands at 320 k-points) on 16 vCPUs (Intel Xeon), summing to 2.0 min.", "BoltzTraP2, band interpolation and Boltzmann transport (18 atoms, 12 bands, 40 irreducible k-points): 8 s on 4 vCPUs (Intel Xeon).", "Together these used 33 vCPU-minutes."]}}